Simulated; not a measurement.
{"formula": "Rh3Pt5", "space_group": "P4/mmm", "property": "plasma frequency and Fermi velocity", "method": {"name": "r²SCAN", "program": "The DFT code and BoltzTraP2 26.3.1", "known_error": "In our tests on 28 metals, its plasma frequencies missed the measured ones by 13% in the median and were mostly too high, most of all in the magnets Fe and FeSn, at 1.7 and 2.6 times the measured."}, "notes": ["BoltzTraP2 interpolated the bands from 2700 irreducible k-points. The sums over the Fermi surface are at 300 K, without spin–orbit coupling. The plasma frequency is Drude's, unscreened. All electrons are taken to have one mean free path λ, which isn't calculated. Correlations that make electrons heavier are left out.", "These are the figures of the magnetic order that is given, and can change much with that order.", "The remaining notes are on the crystal's structure and ground state.", "The magnetic orders were compared without spin–orbit coupling, which is strong on Rh, and can change which is lowest.", "r²SCAN can give a metal moments that are too large, or that the real one lacks, and can choose the wrong order."], "caution": "The crystal's structure or ground state is in some doubt; see the notes after the results.", "values": {"plasma_frequency_eV": 6.39, "rms_fermi_velocity_1e5_m_per_s": 4.36, "resistivity_times_mean_free_path_1e-16_ohm_m2": 5.97, "lowest_plasma_frequency_eV": 5.27, "highest_plasma_frequency_eV": 6.88, "resistivity_times_mean_free_path_along_best_axis_1e-16_ohm_m2": 4.98, "resistivity_times_mean_free_path_along_worst_axis_1e-16_ohm_m2": 9.87, "spin_polarisation_of_current_percent": -5}, "structure": {"cell": {"a": 2.747, "c": 15.691}, "sites": [["Rh", "1a", 0, 0, 0], ["Rh", "2h", 0.5, 0.5, 0.3768], ["Pt", "1b", 0, 0, 0.5], ["Pt", "2g", 0, 0, 0.2541], ["Pt", "2h", 0.5, 0.5, 0.123]], "relaxed_in": "r²SCAN", "starting_structure": "a calculated one from the Alexandria database"}, "ground_state": {"method": "r²SCAN", "program": "dft", "energy_above_hull_meV_per_atom": 4, "magnetic_order": "ferrimagnetic", "kind_of_order_is_decided_in_this_method": false}, "notes_on_the_results": {"notes": ["The plasma frequency is 6.88 eV in the ab plane and 5.27 along c, with a root mean square of 6.39.", "The resistivity times λ is 4.98 × 10⁻¹⁶ Ω m² in the ab plane and 9.87 along c, with a harmonic mean of 5.97.", "The mean plasma frequency is 4.40 eV for the majority spin and 4.63 eV for the minority spin, which add in squares. In these sums the two spins have 0.65 and 0.56 states per eV and atom, with root-mean-square velocities of 4.10 and 4.66 × 10⁵ m/s. With one relaxation time, the current's spin polarisation is 5%, in favour of the minority spin.", "The remaining notes are on the crystal's structure and ground state.", "The magnetic order is undecided, since the lowest states are too close to rank with confidence."]}, "run_times": {"this_property": ["r²SCAN single point with band energies, 16 runs (8 atoms, 784 k-points, spin-polarised): from 28 s (bands at 180 k-points) to 60 s (bands at 77 k-points) on 16 vCPUs, summing to 12 min.", "BoltzTraP2, band interpolation and Boltzmann transport, 5 runs (8 atoms): from 13 s (39 bands, 77 irreducible k-points) to 78 s (40 bands, 2,700 irreducible k-points) on 4 vCPUs (Intel Xeon), summing to 2.6 min.", "Together these used 3.4 vCPU-hours."]}}